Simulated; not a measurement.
{"formula": "Fe4O5", "space_group": "Cmcm", "property": "the thermal expansion, the Grüneisen parameter, and the volume and bulk modulus when warm", "method": {"name": "quasi-harmonic phonons, starting from the crystal as relaxed in r²SCAN+U (U = 2.5 eV on Fe)", "program": "The DFT code; the learned potential PET-OMat", "settings": {"functional": "r2SCAN+U", "axes": false}, "run_in": "r²SCAN+U", "by_quantity": ["bulk modulus: r²SCAN+U, Reuss's bound at 300 K", "Grüneisen parameter: r²SCAN+U, quasi-harmonic to first order, at 300 K", "heat capacity: r²SCAN+U, quasi-harmonic to first order, at constant pressure, with the electrons' part, if any, at 300 K", "linear thermal expansion: r²SCAN+U, quasi-harmonic to first order, at 300 K; a mean over directions", "mean linear thermal expansion: r²SCAN+U, quasi-harmonic to first order; a mean over directions"], "in_general": "Phonons at a few wavevectors are calculated with the crystal pulled and pushed, after relaxing it in the chosen functional. Grüneisen's relation gives the expansion, at the volume of 0 K. Further anharmonicity and magnetic disorder are left out. For 50 simple crystals at 300 K, PBEsol and r²SCAN were typically 5–10% off measurement, and one time in ten a quarter off (Adachi, 2009; Corruccini and Gniewek, 1961; others). The DFT code gives the forces and stresses. Our own scripts take the compliance and the phonons by finite differences, and sum over the modes. Learned potentials, on structures that they relaxed, usually guide the choice of wavevectors and swelling.", "caveats": ["Learned potentials only chose its wavevectors and screened its stability.", "This first-order formula was chosen here over the full quasi-harmonic one because it matched measured expansions better, and this crystal may have been among those compared."]}, "structure": {"cell": {"a": 2.885, "b": 9.946, "c": 12.593}, "sites": [["Fe", "4a", 0, 0, 0], ["Fe", "4c", 0, 0.4944, 0.25], ["Fe", "8f", 0, 0.2625, 0.6156], ["O", "4c", 0, 0.8458, 0.25], ["O", "8f", 0, 0.0793, 0.1484], ["O", "8f", 0, 0.3654, 0.0358]], "relaxed_in": "r²SCAN+U (U = 2.5 eV on Fe)", "starting_structure": "a measured one from the Crystallography Open Database"}, "values": {"mean_linear_thermal_expansion_at_300_K_by_r²SCAN+U_in_10⁻⁶/K": 7.8, "mean_linear_thermal_expansion_from_300_to_1000_K_by_r²SCAN+U_in_10⁻⁶/K": 9.1, "mean_Grüneisen_parameter_at_300_K_by_r²SCAN+U": 1.29, "thermal_pressure_coefficient_at_300_K_by_r²SCAN+U_in_MPa/K": 4.28, "Reuss_bulk_modulus_at_300_K_by_r²SCAN+U_in_GPa": "179.5 (and 187.3 at 0 K without vibrations)", "heat_capacity_at_constant_pressure_at_300_K_by_r²SCAN+U_in_J/(K·mol_of_atoms)": 20.3, "volume_at_300_K_with_vibrations_by_r²SCAN+U_in_Å³_per_atom": "10.15 (and 10.04 without them)", "mean_linear_thermal_expansion_at_300_K_in_the_full_quasi-harmonic_approximation_by_r²SCAN+U_in_10⁻⁶/K": 8.1, "share_of_the_positive_part_of_the_expansion_at_300_K_that_modes_with_a_negative_Grüneisen_parameter_cancel_by_r²SCAN+U_in_%": 0}, "notes_on_the_results": {"notes": ["Thermal expansion, quasi-harmonic to first order, in the DFT code with r²SCAN+U. The phonons are frozen waves at one special wavevector, in a supercell of 72 atoms, with the crystal pulled and pushed by up to 0.8%. The wavevectors were chosen by the learned potential PET-OMat, which gives 9.5 × 10⁻⁶/K for the mean coefficient, on a structure that the potential relaxed and DFT didn't. In our tests such a set typically missed a denser one's mean coefficient by 1%, and one time in ten by 4%.", "At 300 K the mean linear coefficient is 7.8 × 10⁻⁶/K. The mean coefficient is 2.7 at 100 K, 6.2 at 200 K, 8.6 at 400 K, 9.0 at 500 K, 9.4 at 700 K, 9.6 at 1000 K and 9.7 at 1300 K, and averages 9.1 from 300 to 1000 K. The modes and the stiffness are kept as at 0 K, so a real crystal's coefficient usually rises further when hot.", "At 300 K the coefficient is the mean Grüneisen parameter, 1.29, times the heat capacity, 3.31 J/(K cm³), over three times the bulk modulus, 182.2 GPa by Reuss's bound, all at the volume that zero-point motion gives at 0 K. The first two multiply to the thermal pressure coefficient, by which the pressure rises at fixed volume: 4.28 MPa/K. The full quasi-harmonic approximation, which lets the crystal soften as it swells and here, as a simplification, takes each frequency as a straight line in the strain, gives 8.1 × 10⁻⁶/K, and in insulators tends to overshoot.", "The lowest third of the modes, at 169 cm⁻¹ on average and with 88% of their kinetic energy on Fe, have a Grüneisen parameter of 1.06, and add 2.5 × 10⁻⁶/K to the mean coefficient. For the middle third (307 cm⁻¹, 61% on O) those are 1.51 and 3.1, and for the highest (488 cm⁻¹, 93% on O) 1.34 and 2.2. In our test, a finer set of wavevectors typically moved such a parameter by under 0.1, but by up to 0.4, and a frequency by up to 6%. No mode at these wavevectors has a negative Grüneisen parameter.", "Zero-point motion changes the static crystal's volume by +0.70%, and warming to 300 K by a further +0.38%, which makes 10.15 Å³ per atom. That takes the bulk modulus from the static crystal's 187.3 GPa to 179.5. The heat capacity at 300 K is 20.2 J/(K·mol of atoms) at constant volume, and 20.3 at constant pressure.", "The calculated modes' frequencies follow, in cm⁻¹ at the volume of 0 K, with each one's Grüneisen parameter under an even pressure in brackets. At q = (1/4, 1/4, 1/2): 2 × 104 (1.32), 2 × 115 (1.23), 2 × 146 (0.26), 2 × 158 (0.66), 2 × 168 (0.67), 2 × 190 (1.28), 2 × 195 (1.50), 2 × 218 (1.37), 2 × 226 (1.31), 2 × 237 (1.29), 2 × 260 (1.07), 2 × 268 (1.28), 2 × 284 (1.39), 2 × 290 (1.08), 2 × 341 (1.79), 2 × 356 (2.07), 2 × 362 (1.89), 2 × 368 (1.87), 2 × 384 (1.60), 2 × 413 (1.46), 2 × 456 (1.62), 2 × 469 (1.29), 2 × 486 (1.50), 2 × 515 (1.34), 2 × 531 (1.10), 2 × 550 (1.06), 2 × 592 (0.93). Here q is in the reciprocal axes of the conventional cell.", "In DFT the crystal is stable at the wavevectors that were calculated, near the volume that zero-point motion gives it, and hasn't been tested elsewhere. It is stable throughout the zone in the learned potential PET-OMat, on a structure that the potential relaxed and DFT didn't. Left out are defects, melting and other changes of phase, and any anharmonicity beyond the modes' shift with strain. The spins keep their order at 0 K, so what its loss does to the volume, which makes Invar and other magnets shrink, is left out too."], "on_the_method": {"caveats": ["The wavevectors were chosen by the learned potential PET-OMat, which gives 9.5 × 10⁻⁶/K for the mean coefficient, on a structure that the potential relaxed and DFT didn't. In our tests such a set typically missed a denser one's mean coefficient by 1%, and one time in ten by 4%.", "For the middle third (307 cm⁻¹, 61% on O) those are 1.51 and 3.1, and for the highest (488 cm⁻¹, 93% on O) 1.34 and 2.2. In our test, a finer set of wavevectors typically moved such a parameter by under 0.1, but by up to 0.4, and a frequency by up to 6%."]}}, "run_times": {"this_calculation": ["The learned potential PET-OMat, relaxation, and quasi-harmonic phonons in supercells (18-atom unit cell): 2.7 min on 4 vCPUs (AMD EPYC).", "r²SCAN+U single point, 66 runs (spin-polarised): from 32 s (36 atoms, 140 k-points) to 23 min (72 atoms, 96 k-points) on 16 vCPUs, summing to 7.6 h.", "Together these used 122 vCPU-hours."]}}